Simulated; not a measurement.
{"formula": "NaMnCrF6", "space_group": "P321", "property": "orbital make-up of the electronic states", "method": {"name": "r²SCAN+U (U = 1.7 eV on Mn and 1 eV on Cr), with Löwdin's projections of the states", "program": "our DFT code", "known_error": "In our tests on eleven compounds of Cr to Ni, VASP's U, which acts on other orbitals than our DFT code's, gave the d states 1 to 9 points more of the valence edge, in one made the lowest empty state another band's, and moved the d states' centre up by up to 0.4 eV and the anion's p down by up to 0.6 in the five where those were compared, while another choice of orbitals often changes a share by 10 to 60% of itself."}, "notes": ["Our DFT code projects the states on free atoms' orbitals, made orthogonal by Löwdin's method, and our own script averages over energy, so counts and shares are approximate.", "A shell's centre is the mean energy of the middle 80% of its filled states, over all its element's atoms, and its marks are the means around their 10% and 90% points. Its count includes its share of the bonds, so a formally empty shell has one too.", "What a shell has below the lowest energy that is counted, as in the 2s bands of N, O and F, is left out, so its count can be short.", "Energies are from the valence-band top, and states are counted down to −12 eV. A shell may have gaps between its marks, so its centre is a mean and needn't be a level. Weight in a distant band can pull a mark far out, and the centre too.", "The U lowers the filled states of the shell that it acts on and raises the empty ones, so these figures depend on its size.", "The shares of the highest filled and the lowest empty state are means over any states that are degenerate with them. Those within 0.3 eV can differ, since a flatter band nearby can outweigh that state.", "The rest of the states lies in shells that aren't named, such as most elements' outer s, or in no orbital, as between the atoms. Most metals' empty p shells aren't projected on, so their neighbours' counts and shares take in part of that weight.", "The remaining notes are on the crystal's structure and ground state.", "In our tests on five chlorides and bromides, the gap in r²SCAN with a U was up to 1.5 eV too narrow. We have tested no fluoride, whose gap may be several eV too narrow.", "r²SCAN+U can choose the wrong magnetic order, or give one to a crystal that really has none."], "caution": "The crystal's structure or ground state is in some doubt; see the notes after the results.", "values": {"filled_shells": {"Mn 3d": {"electrons_per_atom": 5.1, "centre_eV": -1.63, "lower_mark_eV": -5.0, "upper_mark_eV": -0.2}, "Cr 3d": {"electrons_per_atom": 3.9, "centre_eV": -2.55, "lower_mark_eV": -5.7, "upper_mark_eV": -0.6}, "F 2p": {"electrons_per_atom": 5.7, "centre_eV": -4.23, "lower_mark_eV": -5.6, "upper_mark_eV": -2.8}}, "shares_within_0.3_eV_of_the_valence_band_top_percent": {"Mn 3d": 59, "F 2p": 28, "Cr 3d": 10, "the rest": 2}, "shares_within_0.3_eV_of_the_conduction_band_bottom_percent": {"Cr 3d": 73, "F 2p": 18, "Mn 3d": 1, "the rest": 7}, "shares_of_the_highest_filled_state_percent": {"Mn 3d": 58, "F 2p": 31, "Cr 3d": 9, "the rest": 2}, "shares_of_the_lowest_empty_state_percent": {"Cr 3d": 73, "F 2p": 17, "Mn 3d": 3, "the rest": 8}, "other_spins_edge_below_the_valence_band_top_eV": 0.78, "other_spins_edge_above_the_conduction_band_bottom_eV": 0.19, "top_and_bottom_have_opposite_spins": true}, "structure": {"cell": {"a": 8.988, "c": 4.983}, "sites": [["Na", "3e", 0.3699, 0, 0], ["Mn", "3f", 0.7014, 0, 0.5], ["Cr", "1a", 0, 0, 0], ["Cr", "2d", "1/3", "2/3", 0.4976], ["F", "6g", 0.097, 0.2011, 0.2214], ["F", "6g", 0.1305, 0.5911, 0.2858], ["F", "6g", 0.2248, 0.4595, 0.708]], "relaxed_in": "r²SCAN+U (U = 1.7 eV on Mn and 1 eV on Cr)", "starting_structure": "a measured one from the Crystallography Open Database"}, "ground_state": {"method": "r²SCAN+U", "program": "our DFT code", "energy_above_hull_meV_per_atom": 0, "magnetic_order": "ferrimagnetic", "kind_of_order_is_decided_in_this_method": false}, "notes_on_the_results": {"notes": ["The remaining notes are on the crystal's structure and ground state.", "The magnetic order is undecided, since the lowest states are too close to rank with confidence.", "The gap depends on the order: in r²SCAN+U and on the same k-points, another state, with opposed spins and no net moment, has a gap that is 0.10 eV wider."]}, "run_times": {"this_property": ["Our DFT code, r²SCAN+U single point with density of states (27 atoms, 80 k-points, 539-point k-mesh for the density of states, spin-polarised): 2.3 min on 16 vCPUs (AMD EPYC)."]}}